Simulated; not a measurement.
{"formula": "BaTe4O9", "space_group": "C2/c", "property": "relaxed structure and ground state", "method": {"name": "HSEsol", "program": "dft", "in_general": "The crystal is relaxed with density functional theory in a plane-wave PAW code, using HSEsol, a hybrid of PBEsol with a quarter of exact exchange at short range, with spin. DFT starts from a learned potential's guess (PET-MAD or PET-OMat) where that lies near the starting structure, and from the starting structure too where the guess goes far. A few collinear magnetic orders are tried wherever a moment survives, and the relaxation keeps the starting symmetry unless such an order lowers it. All this is at 0 K, for perfectly ordered crystals, without zero-point energy, spin–orbit coupling, a Hubbard U or long-range dispersion forces. Here r²SCAN relaxes each crystal first and searches its magnetic orders. HSEsol then relaxes it again on a coarser k-mesh, and its energy is corrected to the usual mesh by the change that r²SCAN shows between the two. In HSE06, where we tested it, that leaves an error of about 2 meV per atom in an insulator, and up to 20 in a metal. Where both functionals give a crystal no moments and a gap of over 0.15 eV, and r²SCAN shows that the coarser mesh displaces its structure, that is corrected in the same way.", "caveats": ["HSEsol keeps HSE06's screening length, which HSE06's authors chose partly by its agreement with 13 solids' measured band gaps, and this crystal may have been among them."]}, "values": {"volume_Å3_per_atom": 16.52, "density_g_per_cm3": 5.68, "formation_energy_eV_per_atom": -1.393, "band_gap_eV": 4.29, "least_direct_gap_eV": 4.41, "magnetic_order": "none"}, "structure": {"cell": {"a": 19.467, "b": 4.49, "c": 23.011, "beta": 113.07}, "sites": [["Ba", "8f", 0.2093, 0.2122, 0.1598], ["Te", "8f", 0.0399, 0.3303, 0.6523], ["Te", "8f", 0.0838, 0.3487, 0.5094], ["Te", "8f", 0.1126, 0.1664, 0.2808], ["Te", "8f", 0.1973, 0.0125, 0.4507], ["O", "8f", 0.0063, 0.4953, 0.0563], ["O", "8f", 0.0604, 0.2736, 0.1816], ["O", "8f", 0.0911, 0.2237, 0.7458], ["O", "8f", 0.1133, 0.2601, 0.4355], ["O", "8f", 0.1263, 0.2701, 0.6403], ["O", "8f", 0.1364, 0.3062, 0.0318], ["O", "8f", 0.1677, 0.0639, 0.861], ["O", "8f", 0.203, 0.2315, 0.2759], ["O", "8f", 0.237, 0.1819, 0.5498]], "relaxed_in": "HSEsol", "starting_structure": "a measured one from the Crystallography Open Database", "before_relaxation": {"space_group": "C2/c", "cell": {"a": 19.535, "b": 4.51, "c": 23.302, "beta": 112.96}, "sites": [["Ba", "8f", 0.2089, 0.2107, 0.1594], ["Te", "8f", 0.0375, 0.3275, 0.6524], ["Te", "8f", 0.0836, 0.3452, 0.5083], ["Te", "8f", 0.1106, 0.1676, 0.2807], ["Te", "8f", 0.1973, 0.0111, 0.4479], ["O", "8f", 0.006, 0.4947, 0.0564], ["O", "8f", 0.0568, 0.2752, 0.182], ["O", "8f", 0.0871, 0.2217, 0.7457], ["O", "8f", 0.112, 0.2554, 0.4341], ["O", "8f", 0.125, 0.2687, 0.6415], ["O", "8f", 0.1365, 0.3125, 0.0308], ["O", "8f", 0.1646, 0.0807, 0.8602], ["O", "8f", 0.2016, 0.2295, 0.2758], ["O", "8f", 0.2388, 0.1763, 0.5533]]}}, "measured": ["Measured at an unlisted temperature: a = 19.535 Å, b = 4.510 Å, c = 23.302 Å and β = 112.96° (Johnston and Harrison, Journal of the American Chemical Society, 2002; COD 4114761). The relaxed volume is 2.1% smaller. In the measured cell, the relaxed fractional coordinates put every atom within 0.10 Å of its measured place."], "notes_on_the_results": {"notes": ["Relaxed BaTe₄O₉: space group C2/c, 56 atoms in the primitive cell, 16.52 Å³ per atom, 5.68 g/cm³", "Neighbours: Ba has 9 O at 2.63 to 3.30 Å [1 more O at 3.64 Å]. Te1 and Te3 have 4 O at 1.83 to 2.19 Å. Te2 has 4 O (3 at 1.82 to 2.04 and 1 at 2.28 Å). Te4 has 4 O (3 at 1.88 to 1.94 and 1 at 2.23 Å). O1 has 3 Te (1 at 1.93, 1 at 2.19 and 1 at 2.28 Å). O2 and O9 have 2 Te (1 at 1.88 to 1.89 and 1 at 2.16 to 2.23 Å) (102 to 122° apart) and 1 Ba at 3.14 to 3.30 Å. O3 and O4 have 2 Te at 1.89 to 2.04 Å (118 to 127° apart). O5 has 1 Te at 1.83 Å and 2 Ba at 2.63 and 2.77 Å. O6 has 1 Te at 1.82 Å and 1 Ba at 2.76 Å. O7 has 2 Te at 1.94 and 2.02 Å (135° apart) and 1 Ba at 2.81 Å. O8 has 1 Te at 1.83 Å and 3 Ba (1 at 2.72, 1 at 2.79 and 1 at 2.93 Å).", "Formation energy: −1.393 eV per atom, from bcc Ba (space group Im-3m), trigonal Te (space group P3_121) and O₂ molecules.", "Magnetism: no moments.", "r²SCAN had relaxed the crystal to 17.14 Å³ per atom.", "Band gap (HSEsol): 4.29 eV, indirect, from the zone-boundary point k = (0.5, 0.5, 0) to the zone-boundary point k = (1, 0, 0). The least direct gap is 4.41 eV, at a point near k = (0.78, 0.47, 0.11). On this structure r²SCAN's gap is 3.61 eV, and its least direct gap is 3.70 eV. Here k is in the reciprocal axes of the conventional cell."]}, "run_times": {"this_calculation": ["The learned potential PET-MAD, first guess at the structure, which DFT may not use (56 atoms): 16 s on 4 vCPUs (AMD EPYC).", "r²SCAN single point, 3 runs (56 atoms): from 47 s (12 k-points, spin-polarised) to 55 s (60 k-points) on 16 vCPUs, summing to 2.5 min.", "r²SCAN single point (56 atoms, 5 k-points): 13 s on 4 vCPUs (AMD EPYC).", "r²SCAN relaxation (56 atoms, 12 k-points, 9 steps): 34 s on 16 vCPUs (AMD EPYC).", "HSEsol relaxation (56 atoms, 5 k-points, 10 steps): 21 min on 32 vCPUs (AMD EPYC).", "r²SCAN single point with band energies, 2 runs (56 atoms, 12 k-points): 60 s (bands at 37 k-points) and 65 s (bands at 40 k-points) on 16 vCPUs (Intel Xeon).", "HSEsol single point with band energies (56 atoms, 12 k-points, bands at 3 k-points): 6.3 min on 32 vCPUs (AMD EPYC).", "Together these used 16 vCPU-hours."]}}